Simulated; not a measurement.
{"formula": "La3ReO8", "space_group": "Cmcm", "property": "Seebeck coefficient against doping and temperature", "of": {"carriers": "electrons"}, "method": {"name": "Boltzmann equation at a constant relaxation time, on HSE06's bands with spin–orbit coupling, as our own script fitted them to its levels and r²SCAN's", "program": "The DFT code and BoltzTraP2 26.3.1", "known_error": "In our only tests with gaps over 1 eV in r²SCAN, on three oxides and TiCoSb, whose gaps reach 2.2 eV, it fell short of all 14 measured coefficients, typically by a third."}, "notes": ["BoltzTraP2 interpolated the bands from 155 k-points that symmetry leaves distinct, and misses further points near the edges by about 1 meV.", "Each mass is that of one parabolic band with as many electrons and the same conductivity or Seebeck coefficient.", "The values without an axis are for grains of all orientations side by side.", "While one sign of carrier conducts, the coefficient depends on how the relaxation time changes with energy, and not on its length. The second set of values has scattering in proportion to the density of states, which in doped crystals missed measurements by more, nearly always falling short, and sometimes had the wrong sign.", "The highest power factor is sought among the dopings of 10¹⁷ to 10²¹ per cm³ that give the coefficient the carriers' own sign, and leave the Fermi level within 0.5 eV of the gap.", "Doping only moves the Fermi level in the static crystal's bands, which is crude at 10²¹ per cm³. Phonon drag and polarons are left out, and whether the crystal can be so doped or so heated isn't calculated.", "The remaining notes are on the crystal's structure and ground state.", "The gap in r²SCAN is typically 20 to 30% too narrow, by our tests."], "values": {"net_doping_per_cm3": [1e+18, 1e+19, 1e+20, 1e+21], "seebeck_coefficient_microvolt_per_K": {"300 K": [-670, -472, -275, -90], "600 K": [-732, -534, -335, -139], "900 K": [-771, -572, -374, -178]}, "seebeck_coefficient_with_scattering_by_density_of_states_microvolt_per_K": {"300 K": [-634, -436, -242, -69], "600 K": [-700, -502, -304, -107], "900 K": [-737, -539, -340, -142]}, "seebeck_coefficient_by_axis_microvolt_per_K": {"a": {"300 K": [-666, -468, -271, -87], "600 K": [-723, -525, -326, -128], "900 K": [-755, -557, -358, -159]}, "b": {"300 K": [-639, -441, -245, -78], "600 K": [-758, -560, -364, -201], "900 K": [-837, -639, -442, -257]}, "c": {"300 K": [-701, -502, -303, -103], "600 K": [-743, -545, -346, -142], "900 K": [-773, -575, -376, -176]}}, "conductivity_over_relaxation_time_1e18_per_ohm_m_s": {"300 K": [0.0092, 0.092, 0.91, 8.1], "600 K": [0.0072, 0.072, 0.71, 6.2], "900 K": [0.0054, 0.053, 0.53, 4.6]}, "conductivity_over_relaxation_time_by_axis_1e18_per_ohm_m_s": {"a": {"300 K": [0.019, 0.19, 1.8, 16], "600 K": [0.014, 0.14, 1.4, 12], "900 K": [0.0098, 0.098, 0.96, 8.2]}, "b": {"300 K": [0.0031, 0.031, 0.3, 2.0], "600 K": [0.0023, 0.023, 0.22, 2.0], "900 K": [0.0021, 0.021, 0.21, 2.1]}, "c": {"300 K": [0.0058, 0.058, 0.6, 6.5], "600 K": [0.0054, 0.054, 0.54, 5.0], "900 K": [0.0041, 0.041, 0.41, 3.7]}}, "fermi_level_above_the_conduction_band_bottom_eV": {"300 K": [-0.14, -0.08, -0.02, 0.07], "600 K": [-0.34, -0.22, -0.1, 0.04], "900 K": [-0.56, -0.38, -0.2, 0.0]}, "conductivity_mass_in_electron_masses": {"300 K": [3.1, 3.1, 3.1, 3.5], "600 K": [3.9, 3.9, 4.0, 4.6], "900 K": [5.3, 5.3, 5.3, 6.1]}, "seebeck_mass_in_electron_masses": {"300 K": [3.9, 3.9, 3.9, 3.2], "600 K": [3.2, 3.2, 3.1, 2.8], "900 K": [2.9, 2.9, 2.8, 2.6]}, "highest_power_factor_over_relaxation_time_1e10_W_per_m_K2_s": {"300 K": 9.1, "600 K": 13, "900 K": 15}, "doping_at_that_power_factor_per_cm3": {"300 K": 4e+20, "600 K": 6e+20, "900 K": 9e+20}, "seebeck_coefficient_at_that_power_factor_microvolt_per_K": {"300 K": -168, "600 K": -188, "900 K": -191}, "gap_of_these_bands_eV": 3.13}, "structure": {"cell": {"a": 8.69, "b": 12.465, "c": 6.23}, "sites": [["La", "4c", 0, 0.1027, 0.25], ["La", "8g", 0.2238, 0.3847, 0.25], ["Re", "4c", 0, 0.6803, 0.25], ["O", "4c", 0, 0.5345, 0.25], ["O", "4c", 0, 0.8365, 0.25], ["O", "8e", 0.1641, 0, 0], ["O", "8f", 0, 0.3042, 0.0472], ["O", "8g", 0.217, 0.6877, 0.25]], "relaxed_in": "r²SCAN", "starting_structure": "a calculated one from the Materials Project"}, "ground_state": {"method": "r²SCAN", "program": "dft", "energy_above_hull_meV_per_atom": 17, "magnetic_order": "none"}, "notes_on_the_results": {"notes": ["The bands are r²SCAN's, corrected by a fit to HSE06's own levels at 38 k-points. Near the edges the fit misses a point that is left out of it by about 6 meV, on average.", "The bands have a gap of 3.13 eV, against a gap of 2.21 eV in r²SCAN with spin–orbit coupling. HSE06 places f bands only roughly, so these results would be unreliable if the narrow f bands of La lay near a band edge, which this calculation doesn't tell.", "Within 0.3 eV of their bottom, the conduction bands have minima at Γ (one valley), at Γ (one valley, 0.20 eV higher) and at the zone-boundary point k = (0, 0, 0.5) (one valley, 0.26 eV higher). Here k is in the reciprocal axes of the conventional cell. Valleys with a barrier of under 15 meV between them count as one.", "The remaining notes are on the crystal's structure and ground state.", "The crystal's relaxation began in space group P2_1/m with 24 atoms in the primitive cell, and ended within 0.03 Å of the higher symmetry of space group Cmcm.", "The crystal lies 17 meV per atom above another structure of this formula, one built by analogy with a form of Pr₃ReO₈, in space group P2_1/c."]}, "run_times": {"this_property": ["r²SCAN+SOC single point with band energies, 4 runs (24 atoms, 30 k-points): from 28 s (bands at 39 k-points) to 80 s (bands at 76 k-points) on 16 vCPUs, summing to 3.6 min.", "Gaussian-process model of a hybrid's correction to the bands, 3 runs: 1 to 2 s each on 4 vCPUs (Intel Xeon), summing to 5 s.", "HSE06+SOC single point with band energies, 5 runs (24 atoms, 18 k-points, bands at 6 k-points, light settings): 64 s to 2.3 min each on 32 vCPUs, summing to 8.5 min.", "BoltzTraP2, band interpolation and Boltzmann transport (24 atoms, 22 bands, 155 irreducible k-points): 5 s on 4 vCPUs (Intel Xeon).", "BoltzTraP2, band interpolation and search for valleys (24 atoms, 22 bands, 155 irreducible k-points): 2 s on 4 vCPUs (Intel Xeon).", "Together these used 5.5 vCPU-hours."]}}